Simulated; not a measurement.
{"formula": "SrMg2Au4Al", "space_group": "R-3m", "property": "relaxed structure and formation energy", "method": {"name": "r²SCAN", "program": "dft", "known_error": "On alloys and other crystals with few anions or none in our tests, it missed measured formation enthalpies by 0.05 eV per atom and volumes by 1.5% on average. Its competing phases and elements may have used any of our builds. Put on one zero, their energies agreed within 0.13 meV per atom in nine of ten, but about one magnetic run in fifty ended in another state."}, "notes": ["A learned potential took the relaxation's first steps, and DFT finished it. No distortion of lower symmetry was looked for, except any that an order of spins or orbitals brings, so the crystal may be unstable against one.", "The values with spin–orbit coupling rest on a further run, with no atom moved. All the others leave it out.", "The hull is built from a list of measured and predicted phases of these elements, in the same method. Most of those were relaxed by a learned potential and then loosely by DFT, which in a few left the potential's cell as it was.", "In our tests the cohesive energies of 22 transition metals missed by 0.4 eV per atom on average, and a compound carries its elements' errors in proportion.", "The states at the Fermi level are averaged over about 0.1 eV.", "A label such as Au1 counts that element's sites, in the structure's order.", "The formation energy is relative to fcc Sr (ferromagnetic in r²SCAN, unlike the real metal; the moments lower that metal by about 8 meV per Sr atom), hcp Mg, fcc Au and fcc Al.", "Our list of phases has no other structure of this formula, so none was compared."], "structure": {"cell": {"a": 4.519, "c": 28.086}, "sites": [["Sr", "3a", 0, 0, 0], ["Mg", "6c", 0, 0, 0.2369], ["Au", "6c", 0, 0, 0.1364], ["Au", "6c", 0, 0, 0.4052], ["Al", "3b", 0, 0, 0.5]], "relaxed_in": "r²SCAN", "before_relaxation": {"source": "a calculated one from the Alexandria database", "space_group": "R-3m", "cell": {"a": 4.586, "c": 27.854}, "sites": [["Sr", "3a", 0, 0, 0], ["Mg", "6c", 0, 0, 0.2371], ["Au", "6c", 0, 0, 0.1359], ["Au", "6c", 0, 0, 0.4037], ["Al", "3b", 0, 0, 0.5]]}}, "values": {"formation_energy_eV_per_atom": -0.595, "energy_above_hull_meV_per_atom": 87, "cohesive_energy_eV_per_atom": 3.41, "band_gap_eV": 0.0, "states_at_fermi_level_per_eV_per_atom": 0.4, "unenhanced_sommerfeld_coefficient_mJ_per_K2_per_mol_of_atoms": 0.94, "density_g_per_cm3": 9.54, "volume_Å3_per_atom": 20.69, "magnetic_order": "none", "formation_energy_with_spin_orbit_eV_per_atom": -0.605, "band_gap_with_spin_orbit_eV": 0.0, "states_at_fermi_level_with_spin_orbit_per_eV_per_atom": 0.41, "dimensions_of_bonding": 3, "is_polar": false, "nearest_neighbours_Å": {"Au–Al": 2.66, "Mg–Au": 2.7, "Sr–Au": 3.3}, "neighbours": {"Sr": "6 Au at 3.30 Å and 6 Mg at 3.76 Å", "Mg": "7 Au (3 at 2.70, 1 at 2.82 and 3 at 2.84 Å), 3 Al at 3.27 Å and 3 Sr at 3.76 Å", "Au1": "3 Al at 2.74 Å, 4 Mg (1 at 2.82 and 3 at 2.84 Å) and 6 Au (3 at 3.11 and 3 at 3.18 Å)", "Au2": "1 Al at 2.66 Å, 3 Mg at 2.70 Å, 3 Au at 3.18 Å and 3 Sr at 3.30 Å", "Al": "8 Au (2 at 2.66 and 6 at 2.74 Å) [cube]"}, "lowest_mixture_of_other_formulas": [{"formula": "MgAu", "space_group": "Pm-3m", "share_of_atoms": 0.5, "formation_energy_eV_per_atom": -0.61, "structure_is_from": "the Materials Project"}, {"formula": "SrAu2Al", "space_group": "Pnma", "share_of_atoms": 0.5, "formation_energy_eV_per_atom": -0.754, "structure_is_by_analogy": true}], "energy_above_that_mixture_meV_per_atom": 87}, "notes_on_the_results": {"notes": ["No lower state came from starting with parallel spins."]}, "run_times": {"relaxation_and_ground_state": ["The learned potential PET-MAD, first guess at the structure, which DFT may not use (8 atoms): 11 s on 4 vCPUs (AMD EPYC).", "r²SCAN single point, 5 runs (8 atoms): from 8 s (242 k-points, light settings) to 18 s (578 k-points) on 4 vCPUs, summing to 62 s.", "r²SCAN relaxation (8 atoms, 256 k-points, 5 steps): 8 s on 16 vCPUs (AMD EPYC).", "r²SCAN single point with band energies (8 atoms, 338 k-points, bands at 156 k-points): 11 s on 16 vCPUs (Intel Xeon).", "r²SCAN single point with density of states (8 atoms, 121 k-points, 968-point k-mesh for the density of states): 33 s on 4 vCPUs (Intel Xeon).", "r²SCAN+SOC single point with density of states (8 atoms, 121 k-points, 968-point k-mesh for the density of states): 19 s on 16 vCPUs (AMD EPYC).", "Together these used 17 vCPU-minutes."]}}